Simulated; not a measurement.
{"formula": "Na4Ce3PmS8", "space_group": "R-3m", "property": "refractive index and optical absorption", "method": {"name": "r²SCAN by independent particles, moved to HSE06's gap, without excitons, local fields, phonons or spin–orbit coupling", "program": "our DFT code", "known_error": "We have no test on magnets or with 4f electrons held in the core, and in our tests on 54 other crystals with direct gaps over 1.2 eV, it missed the refractive index measured below the gap by 3% on average."}, "notes": ["Spin–orbit coupling, which is left out, splits a partly filled f shell, and may change the gap and this spectrum markedly.", "The onsets share the error of HSE06's gap. We have no test on such magnets, and in our tests on 44 magnetic insulators of 3d metals HSE06 missed the measured gap by 0.7 eV on average.", "The remaining notes are on the crystal's structure and ground state.", "Pm is calculated as trivalent, with its 4f electrons held in the core, so their moment and levels are left out. Its PAW file is pslibrary's, regenerated with an added f projector that was set by agreement with VASP.", "r²SCAN leaves the 4f electron of trivalent Ce at the Fermi level, which can make an insulator a metal. A partly filled 4f shell has several states in r²SCAN, and a calculation can end in one that is up to 0.1 eV per atom above the lowest.", "Beside the open 4f shell of trivalent Ce, Eu or Yb, the gap in r²SCAN usually opens at the 4f levels, and was 4 to 8 times too narrow in our tests on five oxides.", "r²SCAN can choose the wrong magnetic order, or give one to a crystal that really has none."], "caution": "The crystal's structure or ground state is in some doubt; see the notes after the results.", "values": {"refractive_index_at_long_wavelengths": 2.07, "electronic_permittivity": 4.29, "refractive_index_at_589_nm": 2.14, "refractive_index_at_589_nm_by_polarisation": {"across c": 2.18, "along c": 2.05}, "birefringence_at_long_wavelengths": 0.115, "birefringence_at_589_nm": 0.137, "abbe_number": 19, "onset_of_direct_absorption_at_1_per_μm_eV": 2.9, "onset_above_band_gap_eV": 0.06, "onset_of_direct_absorption_at_10_per_μm_eV": 5.34, "direct_absorption_at_589_nm_per_μm": 0, "efficiency_of_an_ideal_solar_cell_0.5_μm_thick_by_direct_absorption_percent": 5.2}, "structure": {"cell": {"a": 8.3, "c": 19.868}, "sites": [["Na", "3a", 0, 0, 0], ["Na", "9e", 0.5, 0, 0], ["Ce", "9d", 0.5, 0, 0.5], ["Pm", "3b", 0, 0, 0.5], ["S", "6c", 0, 0, 0.2451], ["S", "18h", 0.1653, 0.8347, 0.5781]], "relaxed_in": "r²SCAN", "starting_structure": "a calculated one from the Alexandria database"}, "ground_state": {"method": "r²SCAN", "program": "our DFT code", "energy_above_hull_meV_per_atom": 0, "magnetic_order_without_the_4f_moments_of_Pm": "ferromagnetic", "kind_of_order_is_decided_in_this_method": false}, "notes_on_the_results": {"notes": ["Every transition is moved up by 2.08 eV, which makes the least direct gap 2.85 eV, as in HSE06. That is also its band gap. The calculated cell is nearly 4 copies of a smaller one, whose bands it folds together, so the least direct gap here may be an indirect gap of that smaller cell.", "The transition across r²SCAN's least direct gap, at Γ in this cell's folded zone, is weak: its Kane energy 2|p|²/m is 0.04 eV, as a mean over polarisations (0.06 across c and 0.00 along c). That is summed over the 2 transitions within about 0.03 eV of the lowest. The first transition at that point whose mean Kane energy is 1 eV or more lies 2.53 eV higher.", "The polarisations' onsets lie close together: their spread, from where one reaches 1 per μm to where all do, is 0.05 eV.", "Up to 10 eV, the mean ε₂, smoothed by 0.1 eV, has peaks of 0.49 at 3.1 eV, 6.2 at 6.2 eV and 8.7 at 8.8 eV.", "The mean indices, the absorption, its onsets and the efficiency are from n and k averaged over the three principal polarisations, whose permittivities are the eigenvalues of the complex tensor. The electronic permittivity is the mean of those eigenvalues in the static limit, and so needn't be the mean index squared.", "Sunlight (AM1.5G) offers 2.8 mA/cm² above the band gap of 2.85 eV, of which a film 500 nm thick on a mirror, with no reflection at its front, absorbs 2.2. With only the radiative loss of a perfect absorber with that gap, a film's efficiency would be 5.2%. That is as uncertain as the absorption near the edge.", "The shift exceeds the gap that it corrects, so the strength of the absorption near the edge is uncertain. Where that absorption is strong, the index is uncertain too, even at long wavelengths. A first run for the spectrum, which isn't listed, settled in another electronic state. It was repeated with the program's search for lower states left on, as it is by default, and then reached the ground state's energy. The same happened to the run for the transitions at the least direct gap. In a magnet one shift for all transitions is crude, and those within an ion's own shell, which colour many such crystals, are missing. The 4f electrons of Pm are held in the core, so every transition from or to them is missing, and the real crystal can absorb light below these onsets. r²SCAN misplaces the f levels of Ce, so the transitions from or to them are unreliable.", "The remaining notes are on the crystal's structure and ground state.", "The magnetic order is undecided, since the lowest states are too close to rank with confidence.", "The gap depends on the order: in r²SCAN and on the same k-points, another state, with opposed spins and no net moment, has a gap that is 0.06 eV wider."]}, "run_times": {"this_property": ["Our DFT code, HSE06 single point with band energies (16 atoms, 3×3×3 k-mesh, bands at 3 k-points, spin-polarised): 8.1 min on 16 vCPUs (Intel Xeon).", "Our DFT code, r²SCAN single point with independent-particle optics, 2 runs (16 atoms, 98 k-points, spin-polarised): 1.9 min (1 k-point for the optics, 65 empty bands) and 14 min (114 empty bands, k·p interpolation between the k-points) on 16 vCPUs (Intel Xeon).", "Together these used 6.4 vCPU-hours."]}}